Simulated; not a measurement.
{"material": "amorphous Zn₇₂Al₂₈ oxide", "family": "amorphous oxide semiconductors", "design": {"base": "Zn", "second": "Al", "second_percent": 28, "third": null, "third_percent": 0, "fourth": null, "fourth_percent": 0}, "nominal_atomic_percent": {"Al": 13.08, "O": 53.27, "Zn": 33.64}, "method": "One cell of this glass, which learned potentials quenched from the melt and DFT then relaxed. One cell's values scatter about the glass's. Springs kept the hot anions from pairing. So fast a quench leaves more disorder than a real glass has, and the composition may really crystallise or unmix. VASP then calculated the cells in r²SCAN+rVV10 at one k-point, without spin. A cell counts as relaxed if no force is over 0.15 eV/Å. A learned potential proposes how the ions follow a strain or a field, and directions in which it slides are pinned. That can leave one cell's modulus a fifth too high. The moduli are Voigt's averages, an upper bound. Neighbours are counted within 1.32 times the cation's usual distance to its three nearest anions, and their means are over the cations. The mean bond length averages each kind of bond's median. The formation energy is from the elements' crystals and molecules, whose runs had their own cutoff and k-meshes, with no correction. The electrons' responses are plain r²SCAN's. The spectrum is of independent electrons on a finer mesh, with the empty bands raised by HSE06's shift. Tauc's line is fitted where α is 30,000 to 200,000 per cm, and no gap is given where it ends well below the cells' lowest transitions. The index is at 633 nm, from ε∞ in a finite field, with that spectrum's dispersion.", "check_against_measurements": {"summary": "Against measurements on dense films and bulk glasses of oxides and oxynitrides, this method's mean error, and its root-mean-square error in a change, were: density 1% low and 5% (45 cases); Young's modulus 18% low and 21% (29 cases); index 1% high and 3% (34 cases); dielectric constant κ 3% low and 37% (76 cases); Tauc gap 13% low and 23% (31 cases, and 1 with no value). Over amorphous materials of all sorts, they were 1% high and 2% for 50 bond lengths, and 1% high and 13% for 53 coordination numbers. No formation energy or thermal conductivity was compared.", "properties": {"density": {"bar": "met", "least_change_taken_as_resolved": "12%"}, "Young's modulus": {"bar": "missed, with an error in a change of 21% (23% among films), against a bar of 11% and 64% for predicting no change", "least_change_taken_as_resolved": "26%"}, "refractive index": {"bar": "missed, with an error in a change of 4.1% among films, against a bar of 3.5% and 19% for predicting no change", "least_change_taken_as_resolved": "7%"}, "dielectric constant κ": {"bar": "missed, with an error in a change of 37% (45% among films), against a bar of 15% and 90% for predicting no change", "least_change_taken_as_resolved": "57%"}, "mean bond length": {"bar": "missed, with an error in a change of 2.7% among films, against a bar of 2% and 22% for predicting no change", "least_change_taken_as_resolved": "4%"}, "mean coordination number": {"bar": "missed, with an error in a change of 13% (15% among films), against a bar of 10% and 69% for predicting no change", "least_change_taken_as_resolved": "17%"}}}, "atoms_in_the_cell": {"Al": 14, "O": 55, "Zn": 34}, "density_g_per_cm3": 4.688, "youngs_modulus_gpa": 89.982, "mean_coordination": 4.062, "mean_bond_length_angstrom": 1.913, "formation_energy_ev_per_atom": -2.11, "bulk_modulus_gpa": 83.382, "shear_modulus_gpa": 34.081, "failures": [], "structure_from_the_learned_potential": {"cubic_cell_side_angstrom": 10.763, "positions_angstrom": {"Al": [[2.846, 7.501, 0.33], [2.124, 4.741, 6.941], [9.439, 4.124, 9.832], [8.549, 0.72, 7.627], [8.222, 3.241, 1.95], [6.875, 2.337, 9.936], [10.543, 6.126, 8.298], [6.003, 6.033, 9.515], [4.043, 4.609, 0.297], [1.996, 7.71, 3.273], [10.361, 9.228, 8.257], [7.917, 5.775, 1.425], [7.84, 8.096, 8.003], [6.913, 7.819, 5.025]], "O": [[8.859, 4.465, 0.719], [5.823, 10.109, 0.772], [1.988, 3.643, 8.326], [7.351, 1.14, 6.39], [4.621, 10.195, 8.056], [1.057, 9.536, 7.317], [2.906, 9.257, 3.331], [4.217, 2.406, 6.971], [1.217, 6.218, 7.33], [2.034, 0.596, 5.043], [2.205, 0.764, 9.663], [3.028, 6.337, 3.649], [6.639, 6.372, 0.419], [4.301, 7.844, 1.322], [10.656, 5.707, 10.028], [9.007, 7.12, 1.768], [2.81, 5.824, 10.655], [9.343, 3.711, 5.05], [7.613, 4.7, 2.818], [8.89, 9.774, 7.446], [6.63, 8.36, 6.672], [10.37, 9.859, 9.857], [4.588, 4.721, 1.913], [4.886, 7.386, 9.322], [9.742, 4.592, 7.968], [1.455, 7.568, 1.583], [7.132, 9.115, 3.838], [9.638, 2.394, 2.546], [2.337, 8.838, 10.116], [5.165, 4.498, 9.674], [7.77, 0.9, 9.224], [0.822, 7.809, 4.575], [1.284, 3.824, 2.51], [7.832, 3.575, 9.185], [3.834, 0.879, 2.106], [7.18, 2.324, 0.888], [10.733, 2.946, 10.221], [3.516, 8.27, 6.206], [0.829, 0.554, 1.713], [6.87, 4.196, 5.905], [5.036, 0.247, 4.949], [10.224, 1.444, 7.357], [8.6, 10.383, 1.554], [5.231, 1.701, 9.732], [3.749, 5.23, 6.572], [3.98, 3.184, 4.315], [5.758, 6.713, 4.342], [7.291, 6.349, 8.36], [6.96, 1.654, 3.499], [1.324, 3.691, 5.721], [8.516, 7.058, 5.058], [3.013, 3.212, 0.047], [9.828, 10.334, 4.534], [7.295, 8.94, 9.508], [9.662, 7.596, 8.139]], "Zn": [[7.719, 2.602, 5.064], [3.963, 3.057, 8.783], [0.054, 3.671, 3.872], [2.749, 9.969, 8.586], [0.344, 0.11, 5.907], [0.529, 2.51, 1.297], [4.314, 9.701, 1.99], [0.92, 1.92, 8.841], [8.233, 8.716, 2.357], [9.802, 8.406, 4.706], [4.938, 1.732, 3.528], [2.757, 2.295, 5.588], [2.142, 0.382, 3.084], [7.7, 4.651, 7.557], [1.182, 10.227, 0.136], [1.543, 4.421, 10.113], [7.035, 0.006, 4.75], [5.859, 10.538, 9.524], [1.615, 7.852, 6.351], [3.522, 9.868, 5.125], [4.888, 6.461, 2.617], [9.883, 0.457, 2.803], [3.03, 4.37, 3.059], [4.983, 3.918, 5.876], [8.572, 10.17, 10.386], [4.885, 8.263, 7.633], [10.669, 6.783, 0.873], [5.268, 0.813, 6.825], [8.043, 5.256, 4.615], [5.916, 8.228, 0.084], [6.896, 0.626, 1.764], [4.061, 6.602, 5.296], [3.621, 1.41, 0.233], [10.383, 3.288, 6.645]]}}, "structure_relaxed_by_dft": {"cubic_cell_side_angstrom": 10.723, "positions_angstrom": {"Al": [[2.871, 7.473, 0.323], [2.118, 4.736, 6.908], [9.393, 4.096, 9.809], [8.523, 0.73, 7.589], [8.146, 3.186, 1.997], [6.837, 2.326, 9.892], [10.49, 6.098, 8.267], [5.984, 5.998, 9.479], [4.024, 4.566, 0.3], [1.992, 7.69, 3.258], [10.323, 9.189, 8.23], [7.902, 5.721, 1.432], [7.807, 8.078, 7.953], [6.862, 7.818, 4.999]], "O": [[8.825, 4.399, 0.745], [5.79, 10.057, 0.765], [1.962, 3.634, 8.282], [7.334, 1.155, 6.352], [4.611, 10.149, 7.998], [1.052, 9.509, 7.287], [2.918, 9.221, 3.341], [4.199, 2.391, 6.943], [1.196, 6.198, 7.288], [2.014, 0.59, 5.034], [2.203, 0.761, 9.602], [3.007, 6.305, 3.638], [6.642, 6.34, 0.413], [4.306, 7.788, 1.35], [10.589, 5.68, 9.996], [8.997, 7.051, 1.804], [2.794, 5.788, 10.642], [9.306, 3.746, 5.028], [7.549, 4.669, 2.826], [8.859, 9.745, 7.409], [6.593, 8.368, 6.636], [10.341, 9.794, 9.838], [4.6, 4.651, 1.909], [4.847, 7.341, 9.321], [9.696, 4.566, 7.945], [1.472, 7.571, 1.568], [7.028, 9.085, 3.776], [9.605, 2.382, 2.561], [2.376, 8.814, 10.07], [5.141, 4.467, 9.638], [7.751, 0.908, 9.181], [0.806, 7.817, 4.545], [1.259, 3.851, 2.458], [7.782, 3.582, 9.162], [3.838, 0.872, 2.1], [7.146, 2.293, 0.877], [10.682, 2.914, 10.171], [3.508, 8.238, 6.19], [0.831, 0.542, 1.713], [6.834, 4.187, 5.88], [5.046, 0.267, 4.9], [10.191, 1.45, 7.319], [8.567, 10.315, 1.557], [5.205, 1.674, 9.687], [3.747, 5.228, 6.577], [3.961, 3.184, 4.293], [5.756, 6.656, 4.335], [7.241, 6.342, 8.301], [6.974, 1.703, 3.454], [1.326, 3.698, 5.671], [8.467, 7.073, 5.059], [2.987, 3.179, 0.044], [9.707, 10.338, 4.54], [7.259, 8.912, 9.461], [9.611, 7.567, 8.104]], "Zn": [[7.707, 2.618, 5.041], [3.931, 3.024, 8.75], [0.054, 3.675, 3.846], [2.745, 9.938, 8.521], [0.323, 0.13, 5.883], [0.509, 2.494, 1.284], [4.327, 9.647, 2.022], [0.92, 1.913, 8.788], [8.195, 8.642, 2.349], [9.754, 8.413, 4.723], [4.947, 1.764, 3.494], [2.745, 2.288, 5.567], [2.154, 0.382, 3.079], [7.667, 4.629, 7.521], [1.203, 10.181, 0.14], [1.519, 4.397, 10.089], [7.059, 0.018, 4.709], [5.848, 10.478, 9.464], [1.61, 7.832, 6.321], [3.537, 9.845, 5.128], [4.89, 6.391, 2.618], [9.843, 0.453, 2.788], [3.003, 4.348, 3.038], [4.961, 3.908, 5.849], [8.544, 10.138, 10.353], [4.862, 8.201, 7.626], [10.652, 6.757, 0.875], [5.272, 0.813, 6.787], [7.967, 5.275, 4.603], [5.914, 8.187, 0.115], [6.867, 0.595, 1.747], [4.044, 6.578, 5.275], [3.611, 1.377, 0.23], [10.349, 3.297, 6.607]]}}, "run_times": ["melt and quench on the learned potential PET-MAD-S 1.6, 6 runs (96 to 105 atoms): 1,821 to 3,341 s each on 16 vCPUs (AMD EPYC, Intel Xeon).", "r²SCAN+rVV10 relaxation in VASP, 6 runs (96 to 105 atoms): 621 to 1,708 s each on 16 vCPUs (AMD EPYC, Intel Xeon).", "r²SCAN response to a field in VASP, 4 runs (96 to 105 atoms): 1,272 to 1,975 s each on 16 vCPUs (AMD EPYC, Intel Xeon).", "r²SCAN+rVV10 force constants in VASP, 4 runs (96 to 105 atoms): 1,079 to 1,761 s each on 16 vCPUs (AMD EPYC).", "r²SCAN+rVV10 elastic constants in VASP, 6 runs (96 to 105 atoms): 1,838 to 2,464 s each on 16 vCPUs (AMD EPYC, Intel Xeon).", "HSE06 levels in VASP, 4 runs (96 to 105 atoms): 163 to 232 s each on 16 vCPUs (AMD EPYC, Intel Xeon).", "r²SCAN optical spectrum in VASP, 4 runs (96 to 105 atoms): 1,127 to 1,692 s each on 16 vCPUs (Intel Xeon)."]}